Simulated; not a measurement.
{"formula": "Ti2Pt4Cu3", "space_group": "C2/m", "property": "relaxed structure and formation energy", "method": {"name": "r²SCAN", "program": "our DFT code", "known_error": "On alloys and other crystals with few anions or none in our tests, it missed measured formation enthalpies by 0.05 eV per atom and volumes by 1.5% on average. Its competing phases and elements may have used any of our builds. Put on one zero, their energies agreed within 0.13 meV per atom in nine of ten, but about one magnetic run in fifty ended in another state."}, "notes": ["A learned potential took the relaxation's first steps, and DFT finished it. No distortion of lower symmetry was looked for, except any that an order of spins or orbitals brings, so the crystal may be unstable against one.", "The values with spin–orbit coupling rest on a further run, with no atom moved. All the others leave it out. In our tests on six compounds, our DFT code and VASP differed by 0.01 eV per atom on average in the coupling's effect on the formation energy.", "The hull is built from a list of measured and predicted phases of these elements, in the same method. Most of those were relaxed by a learned potential and then loosely by DFT, which in a few left the potential's cell as it was.", "In our tests the cohesive energies of 22 transition metals missed by 0.4 eV per atom on average, and a compound carries its elements' errors in proportion.", "The states at the Fermi level are averaged over about 0.1 eV.", "A label such as Pt1 counts that element's sites, in the structure's order.", "The formation energy is relative to ω-Ti (lower in r²SCAN than its usual form), fcc Pt and fcc Cu.", "Our list of phases has no other structure of this formula, so none was compared."], "structure": {"cell": {"a": 8.403, "b": 3.878, "c": 8.048, "beta": 106.08}, "sites": [["Ti", "4i", 0.3288, 0, 0.7741], ["Pt", "4i", 0.0126, 0, 0.3337], ["Pt", "4i", 0.3356, 0, 0.112], ["Cu", "2a", 0, 0, 0], ["Cu", "4i", 0.3386, 0, 0.4507]], "relaxed_in": "r²SCAN", "before_relaxation": {"source": "a calculated one from the Alexandria database", "space_group": "C2/m", "cell": {"a": 8.488, "b": 3.904, "c": 8.13, "beta": 106.1}, "sites": [["Ti", "4i", 0.3292, 0, 0.7746], ["Pt", "4i", 0.0121, 0, 0.3336], ["Pt", "4i", 0.3357, 0, 0.1119], ["Cu", "2a", 0, 0, 0], ["Cu", "4i", 0.3377, 0, 0.45]]}}, "values": {"formation_energy_eV_per_atom": -0.673, "energy_above_hull_meV_per_atom": 58, "cohesive_energy_eV_per_atom": 5.54, "band_gap_eV": 0.0, "states_at_fermi_level_per_eV_per_atom": 0.47, "unenhanced_sommerfeld_coefficient_mJ_per_K2_per_mol_of_atoms": 1.11, "density_g_per_cm3": 14.06, "volume_Å3_per_atom": 14.0, "magnetic_order": "none", "formation_energy_with_spin_orbit_eV_per_atom": -0.659, "band_gap_with_spin_orbit_eV": 0.0, "states_at_fermi_level_with_spin_orbit_per_eV_per_atom": 0.47, "dimensions_of_bonding": 3, "is_polar": false, "nearest_neighbours_Å": {"Cu–Cu": 2.61, "Ti–Cu": 2.63, "Ti–Pt": 2.63, "Pt–Cu": 2.64}, "neighbours": {"Ti": "5 Cu (1 at 2.63, 2 at 2.76 and 2 at 2.77 Å) and 7 Pt at 2.63 to 2.76 Å [cuboctahedron]", "Pt1": "3 Ti (2 at 2.63 and 1 at 2.76 Å), 6 Cu at 2.64 to 2.75 Å and 3 Pt (1 at 2.74 and 2 at 2.77 Å) [cuboctahedron]", "Pt2": "4 Cu (2 at 2.68, 1 at 2.71 and 1 at 2.72 Å), 4 Ti (2 at 2.68, 1 at 2.70 and 1 at 2.71 Å) and 4 Pt (2 at 2.76 and 2 at 2.77 Å) [cuboctahedron]", "Cu1": "8 Pt (2 at 2.66, 4 at 2.68 and 2 at 2.71 Å) and 4 Ti at 2.77 Å [cuboctahedron]", "Cu2": "3 Cu (1 at 2.61 and 2 at 2.69 Å), 3 Ti (1 at 2.63 and 2 at 2.76 Å) and 6 Pt at 2.64 to 2.75 Å [cuboctahedron]"}, "shortest_distances_of_other_pairs_Å": {"Ti–Ti": 3.88}, "lowest_mixture_of_other_formulas": [{"formula": "TiPt2Cu", "space_group": "I4/mmm", "share_of_atoms": 0.889, "formation_energy_eV_per_atom": -0.822, "structure_is_from": "Alexandria"}, {"formula": "Cu", "share_of_atoms": 0.111}], "energy_above_that_mixture_meV_per_atom": 58}, "notes_on_the_results": {"notes": ["No lower state came from starting with parallel or opposed spins."]}, "run_times": {"relaxation_and_ground_state": ["The learned potential PET-MAD, first guess at the structure, which DFT may not use (9 atoms): 14 s on 4 vCPUs (AMD EPYC).", "Our DFT code, r²SCAN single point, 4 runs (9 atoms): from 12 s (72 k-points, spin-polarised) to 16 s (288 k-points, light settings) on 4 vCPUs (AMD EPYC), summing to 57 s.", "Our DFT code, r²SCAN single point, 9 runs: from 9 s (9 atoms, 288 k-points, spin-polarised, light settings) to 24 s (18 atoms, 144 k-points, spin-polarised, light settings) on 16 vCPUs (AMD EPYC), summing to 2.1 min.", "Our DFT code, r²SCAN relaxation (9 atoms, 300 k-points, 6 steps): 13 s on 16 vCPUs (AMD EPYC).", "Our DFT code, r²SCAN single point with band energies (9 atoms, 384 k-points, bands at 548 k-points): 17 s on 16 vCPUs (AMD EPYC).", "Our DFT code, r²SCAN single point with density of states (9 atoms, 192 k-points, 1,536-point k-mesh for the density of states): 11 s on 16 vCPUs (AMD EPYC).", "Our DFT code, r²SCAN+SOC single point with density of states (9 atoms, 192 k-points, 1,536-point k-mesh for the density of states): 44 s on 16 vCPUs (AMD EPYC).", "Together these used 62 vCPU-minutes."]}}